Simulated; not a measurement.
{"formula": "Lu2CdSe4", "space_group": "Fd-3m", "property": "phonon spectrum", "method": {"name": "harmonic phonons by finite displacements in r²SCAN+rVV10", "program": "The DFT code for the forces and phonopy 4.13 for the interpolation, with our own scripts for the force constants and sums", "known_error": "In our tests of r²SCAN on insulators without moments, the highest optical frequency at Γ, without any longitudinal shift, was typically 1.3% from the measured one (91 crystals) and the entropy at 298 K 1.2% (62), with nine in ten within about 6 and 4%, but one soft polar mode was 30% too low."}, "notes": ["The force constants are from frozen waves at 3 distinct wavevectors, on a superlattice that is at least 16 Å across.", "The LO–TO splitting is from Born charges and ε∞ found by perturbation theory with r²SCAN.", "The optical frequencies at Γ are without the shift of the longitudinal modes.", "The sums over the modes are given whether or not the crystal survives to each temperature, and leave out anharmonicity and thermal expansion.", "An instability between the calculated wavevectors could be missed, as could a weak one to a uniform strain.", "The Debye temperature is that of a Debye spectrum with the same mean frequency, and can lie far from the usual one, which rests on the sound waves.", "The dispersion's lines are in the reciprocal axes of the conventional cell, and run from Γ up to the wave that doubles the primitive cell. A point with * is interpolated, which is least sure for the lowest branches, and can make a real mode imaginary. At ζ = 0 the longitudinal modes have their shift for that direction."], "caution": "The crystal's structure or ground state is in some doubt; see the notes after the results.", "structure": {"origin_choice": 2, "cell": {"a": 11.498}, "sites": [["Lu", "16c", 0, 0, 0], ["Cd", "8b", 0.375, 0.375, 0.375], ["Se", "32e", 0.2426, 0.2426, 0.2426]], "relaxed_in": "r²SCAN+rVV10", "starting_structure": "a calculated one from the Materials Project"}, "values": {"has_imaginary_modes": false, "highest_frequency_cm-1": 223, "optical_frequencies_at_gamma_cm-1": [43, 43, 43, 55, 55, 55, 69, 69, 85, 85, 85, 126, 126, 126, 130, 130, 136, 136, 136, 140, 142, 142, 142, 142, 142, 142, 156, 156, 156, 159, 159, 193, 193, 193, 195, 195, 195, 214, 215], "highest_longitudinal_frequency_at_gamma_cm-1": 223, "frequencies_at_zone_boundary_cm-1": {"L": [29, 29, 40, 43, 43, 60, 60, 64, 64, 65, 76, 86, 98, 102, 102, 118, 118, 129, 129, 130, 137, 138, 138, 139, 145, 145, 146, 146, 155, 155, 158, 158, 169, 170, 191, 191, 192, 192, 205, 208, 218, 220], "X": [37, 37, 43, 43, 59, 59, 64, 64, 64, 64, 86, 86, 94, 94, 112, 112, 113, 113, 128, 128, 138, 138, 142, 142, 147, 147, 148, 148, 153, 153, 164, 164, 173, 173, 191, 191, 192, 192, 206, 206, 215, 215]}, "dispersion_cm-1": {"(ζ, 0, 0)": {"ζ = 0": [0, 0, 0, 43, 43, 43, 55, 55, 56, 69, 69, 85, 85, 85, 126, 126, 126, 130, 130, 136, 136, 140, 142, 142, 142, 142, 142, 142, 156, 156, 156, 159, 159, 165, 193, 193, 195, 195, 195, 214, 215, 223], "ζ = 1/2*": [28, 28, 42, 42, 48, 49, 60, 61, 61, 63, 66, 86, 86, 92, 122, 122, 127, 127, 128, 129, 138, 138, 138, 140, 140, 145, 145, 146, 155, 157, 160, 160, 164, 169, 192, 192, 194, 194, 200, 212, 216, 218], "ζ = 1": [37, 37, 43, 43, 59, 59, 64, 64, 64, 64, 86, 86, 94, 94, 112, 112, 113, 113, 128, 128, 138, 138, 142, 142, 147, 147, 148, 148, 153, 153, 164, 164, 173, 173, 191, 191, 192, 192, 206, 206, 215, 215]}, "(ζ, ζ, 0)": {"ζ = 0": [0, 0, 0, 43, 43, 43, 55, 55, 56, 69, 69, 85, 85, 85, 126, 126, 126, 130, 130, 136, 136, 140, 142, 142, 142, 142, 142, 142, 156, 156, 156, 159, 159, 165, 193, 193, 195, 195, 195, 214, 215, 223], "ζ = 1/2*": [27, 40, 42, 46, 47, 58, 60, 60, 64, 64, 72, 80, 96, 103, 110, 118, 118, 127, 128, 130, 132, 138, 141, 142, 144, 144, 145, 148, 154, 155, 158, 162, 167, 171, 191, 192, 192, 193, 203, 211, 216, 217], "ζ = 1": [37, 37, 43, 43, 59, 59, 64, 64, 64, 64, 86, 86, 94, 94, 112, 112, 113, 113, 128, 128, 138, 138, 142, 142, 147, 147, 148, 148, 153, 153, 164, 164, 173, 173, 191, 191, 192, 192, 206, 206, 215, 215]}, "(ζ, ζ, ζ)": {"ζ = 0": [0, 0, 0, 43, 43, 43, 55, 55, 56, 69, 69, 85, 85, 85, 126, 126, 126, 130, 130, 136, 136, 140, 142, 142, 142, 142, 142, 142, 156, 156, 156, 159, 159, 165, 193, 193, 195, 195, 195, 214, 215, 223], "ζ = 1/4*": [19, 19, 41, 45, 45, 48, 59, 59, 63, 63, 63, 81, 93, 93, 124, 124, 124, 128, 129, 129, 138, 138, 139, 141, 141, 141, 145, 145, 157, 157, 157, 157, 162, 168, 192, 192, 194, 194, 200, 212, 217, 222], "ζ = 1/2": [29, 29, 40, 43, 43, 60, 60, 64, 64, 65, 76, 86, 98, 102, 102, 118, 118, 129, 129, 130, 137, 138, 138, 139, 145, 145, 146, 146, 155, 155, 158, 158, 169, 170, 191, 191, 192, 192, 205, 208, 218, 220]}}, "density_of_states": {"bin_width_cm-1": 20, "percent_of_modes": [0, 4, 12, 10, 7, 7, 14, 20, 8, 10, 9, 0]}, "mean_frequency_cm-1": 126, "mean_frequency_by_element_cm-1": {"Lu": 100, "Cd": 101, "Se": 146}, "debye_temperature_of_the_mean_frequency_K": 242, "widest_gap_cm-1": 18, "branch_groups": [{"branches": 34, "range_cm-1": [0, 173], "kinetic_energy_percent": {"Se": 51, "Lu": 34, "Cd": 15}}, {"branches": 8, "range_cm-1": [191, 223], "kinetic_energy_percent": {"Se": 83}}], "zero_point_energy_meV_per_atom": 23.5, "vibrational_free_energy_meV_per_atom": {"50 K": 22, "100 K": 16, "200 K": -9, "298 K": -46, "600 K": -203, "1000 K": -472}, "vibrational_entropy_J_per_K_mol_atoms": {"50 K": 6.4, "100 K": 16.6, "200 K": 31.4, "298 K": 40.8, "600 K": 57.9, "1000 K": 70.6}, "isochoric_heat_capacity_J_per_K_mol_atoms": {"50 K": 10.4, "100 K": 18.7, "200 K": 23.1, "298 K": 24.1, "600 K": 24.7, "1000 K": 24.9}, "isochoric_specific_heat_at_298_K_J_per_g_K": 0.216, "mean_on_site_force_constant_N_per_m": {"Lu": 128, "Cd": 83, "Se": 110}, "rms_displacement_along_one_axis_at_298_K_Å": {"Lu": 0.106, "Cd": 0.116, "Se": 0.103}, "rms_displacement_along_one_axis_at_0_K_Å": {"Lu": 0.036, "Cd": 0.043, "Se": 0.043}}, "ground_state": {"method": "r²SCAN+rVV10", "program": "dft", "energy_above_hull_meV_per_atom": 0, "magnetic_order": "none"}, "notes_on_the_results": {"notes": ["The zone's boundary is listed only where a wave doubles the cell. The softest mode there has 52% of its kinetic energy on Lu and 39% on Se, and moves the atoms mostly across the wavevector.", "The remaining notes are on the crystal's structure and ground state.", "At its size, the gap in r²SCAN+rVV10 is typically 20 to 40% too narrow, by our tests, and can be under half the real one."]}, "run_times": {"this_property": ["r²SCAN+rVV10 single point (14 atoms, 4×4×4 k-mesh): 23 s on 4 vCPUs (AMD EPYC).", "r²SCAN+rVV10 single point, 14 runs: from 17 s (14 atoms, 4×4×4 k-mesh) to 45 s (28 atoms, 32 k-points) on 16 vCPUs (AMD EPYC), summing to 7.7 min.", "r²SCAN DFPT permittivity and Born charges with their ground state (14 atoms, 4×4×4 k-mesh, 6×6×6 k-mesh for the density and further k-points of its own for the field's response): 53 s on 16 vCPUs (AMD EPYC).", "phonopy, phonon spectrum and thermal properties from given force constants (14 atoms): 3 s on 4 vCPUs (AMD EPYC).", "phonopy, phonon density of states from given force constants (14 atoms): 2 s on 4 vCPUs (AMD EPYC).", "phonopy, phonon dispersion from given force constants (14 atoms): 2 s on 4 vCPUs (AMD EPYC).", "Together these used 2.3 vCPU-hours."]}}